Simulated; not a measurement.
{"formula": "Bi3Ga5O12", "space_group": "Ia-3d", "property": "refractive index and optical absorption", "method": {"name": "r²SCAN with spin–orbit coupling, by independent particles, with the shift that would give HSE06's gap without the coupling, and without excitons, local fields or phonons", "program": "dft", "known_error": "In our tests it missed 15 measured gaps of compounds of Tl, Pb or Bi by 0.4 eV on average, mostly too low, and eight refractive indices were 4% too high."}, "notes": ["Each transition is smeared by 0.1 eV, which limits how well an onset is placed.", "The remaining notes are on the crystal's structure and ground state.", "With spin–orbit coupling a gap in r²SCAN is usually too narrow, so it needn't be nearer the real one than the gap without."], "caution": "The crystal's structure or ground state is in some doubt; see the notes after the results.", "structure": {"cell": {"a": 12.534}, "sites": [["Bi", "24c", 0.125, 0, 0.25], ["Ga", "16a", 0, 0, 0], ["Ga", "24d", 0.375, 0, 0.25], ["O", "96h", 0.0311, 0.0514, 0.6478]], "relaxed_in": "r²SCAN", "starting_structure": "a calculated one from the Alexandria database"}, "values": {"refractive_index_at_long_wavelengths": 2.23, "electronic_permittivity": 4.99, "refractive_index_at_589_nm": 2.32, "abbe_number": 19, "onset_of_direct_absorption_at_1_per_μm_eV": 3.97, "onset_above_band_gap_eV": 0.15, "onset_of_direct_absorption_at_10_per_μm_eV": 4.14, "direct_absorption_at_589_nm_per_μm": 0, "efficiency_of_an_ideal_solar_cell_0.5_μm_thick_by_direct_absorption_percent": 0.0}, "ground_state": {"method": "r²SCAN", "program": "dft", "energy_above_hull_meV_per_atom": 25, "magnetic_order": "none"}, "notes_on_the_results": {"notes": ["Every transition is moved up by 0.76 eV, which without the coupling would make the least direct gap 4.56 eV, as in HSE06. The coupling narrows r²SCAN's least direct gap by 0.59 eV, to 3.21 eV, which the shift makes 3.97 eV. It narrows r²SCAN's band gap by 0.59 eV, and the same change turns the 4.41 eV in HSE06 into 3.82 eV.", "Up to 11 eV, the mean ε₂, smoothed by 0.1 eV, has peaks of 5.5 at 4.4 eV, 7.0 at 6.1 eV, 5.3 at 7.9 eV and 4.3 at 9.1 eV.", "Without the coupling, by the same functional and shift, absorption would reach 1 per μm at 4.56 eV, which is 0.15 eV above its band gap of 4.41 eV; the index at 589 nm would be 2.25; the Abbe number would be 24.8; a film's efficiency would be 0.0%.", "The remaining notes are on the crystal's structure and ground state.", "The ground state's band edges weren't searched for again with spin–orbit coupling, so its gap with that may be too wide.", "Without spin–orbit coupling, a wide gap in r²SCAN of an oxide of Bi is typically within about 10% of the measured edge of absorption."]}, "run_times": {"this_property": ["r²SCAN single point (80 atoms, 3×3×3 k-mesh): 11 s on 16 vCPUs (AMD EPYC).", "HSE06 single point with band energies (80 atoms, 2×2×2 k-mesh, bands at 2 k-points): 65 s on 32 vCPUs (AMD EPYC).", "r²SCAN+SOC single point with band energies (80 atoms, 3×3×3 k-mesh, with a search for the band edges over many further k-points): 73 s on 16 vCPUs (AMD EPYC).", "r²SCAN+SOC single point with independent-particle optics (80 atoms, 3×3×3 k-mesh, 12×12×12 k-mesh for the optics, 1,166 bands): 52 min on 16 vCPUs (AMD EPYC).", "r²SCAN single point with independent-particle optics, 2 runs (80 atoms, 3×3×3 k-mesh, 583 bands): 69 s (k·p interpolation between the k-points) and 5.6 min (12×12×12 k-mesh for the optics) on 16 vCPUs (AMD EPYC).", "Together these used 17 vCPU-hours."]}}